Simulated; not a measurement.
{"formula": "CsAu2F7", "space_group": "C2/c", "property": "point defect", "of": {"defect": "interstitial Li"}, "method": {"name": "r²SCAN supercell at one k-point, searched from several starting structures in PBEsol, corrected for its size, and set against HSE06's band edges", "program": "VASP 6.6.1, with our DFT code for the band edges and the permittivity, and pydefect 0.10.1 for the correction"}, "notes": ["Charges from +1 to −1 were calculated, in a supercell of 80 atoms whose images lie 11.5 Å apart. There, at one mean-value k-point, away from Γ, VASP relaxed six defect structures with PBEsol, and then, with r²SCAN, the best at each charge that the defect held. A relaxation stops, often at its first step in the second functional, once it is predicted to gain under 4 meV more in the first or 8 meV in the second, and that gain is counted. One that runs out of steps may have up to 50 meV left. The size correction (after Kumagai and Oba) uses a static permittivity of 4.0 to 5.3 by axis.", "The band edges are HSE06's, by our DFT code, 4.0 eV apart. Aligned by the mean electrostatic potential, HSE06's valence-band top lies 1.06 eV below r²SCAN's, and its conduction-band bottom 0.64 eV above r²SCAN's, whose gap is 2.30 eV with the supercell's settings. These values leave out spin–orbit coupling, which narrows the ground state's gap by 0.13 eV. Unless it is said below, a deep level stays put while those edges move, so its depth changes by that edge's shift.", "Only its likeliest places were calculated, so a lower one may have been missed. Only the nearest neighbours are listed, so longer bonds may be left out.", "The remaining notes are on the crystal's structure and ground state.", "In our tests on compounds of Rh, Ir, Pd, Pt or Au with oxygen or a halogen, the gap in r²SCAN was typically 30 to 50% narrower than HSE06's, which may itself be too wide.", "With spin–orbit coupling a gap in r²SCAN is usually too narrow, so it needn't be nearer the real one than the gap without."], "caution": "Some of these results are doubtful; see the notes after them.", "structure": {"cell": {"a": 11.452, "b": 10.803, "c": 7.464, "beta": 125.14}, "sites": [["Cs", "4e", 0, 0.193, 0.25], ["Au", "8f", 0.1868, 0.3999, 0.8533], ["F", "4e", 0, 0.6805, 0.25], ["F", "8f", 0.1322, 0.0333, 0.0486], ["F", "8f", 0.1421, 0.453, 0.4478], ["F", "8f", 0.2328, 0.2509, 0.7628]], "relaxed_in": "r²SCAN", "starting_structure": "a calculated one from the Materials Project"}, "values": {"stable_charges": null, "transition_levels": null, "formation_energy_with_fermi_level_at_valence_band_top_eV": null, "formation_energy_with_fermi_level_in_mid_gap_eV": null}, "ground_state": {"method": "r²SCAN", "program": "our DFT code", "energy_above_hull_meV_per_atom": 0, "magnetic_order": "none"}, "notes_on_the_results": {"notes": ["The defect's levels aren't settled, since at a charge of −1 the whole cell rearranged. Started from the same rearrangement, the perfect supercell gains nothing that matters in PBEsol, so the rearrangement is the defect's own, and reaches too far for this cell.", "The study goes on without counting those runs of the defect, so none of the numbers below is settled. That leaves no calculated state at a charge of −1, though one there may be stable. It may lie far lower, so any formation energy below may be far too high, and any charge beyond those that were calculated is a guess. As the Fermi level rises through the gap, the defect's charge goes from +1 to 0. (+1/0) lies 2.76 eV above the valence-band top and 1.24 eV below the conduction-band bottom. But one of the defect's orbitals is on the border between those that move with their band edge and those that don't, which leaves its donor level (between 0.60 and 1.24 eV below the conduction-band bottom) and its deepest level (between 0.60 and 1.24 eV from the nearer band edge) unsettled.", "At a charge of +1, it has 4 F at 1.87 to 1.90 Å. At a charge of 0, with one unpaired electron and 45% of the atoms' spin on four Au, it has 4 F at 1.86 to 1.89 Å.", "Formation energy, not settled: 1.00 eV with the Fermi level in mid-gap (−1.00 eV at the valence-band top and 1.76 eV at the conduction-band bottom), under the conditions of growth that favour the defect most, with a chemical potential, counted from the element at 0 K, of −5.42 eV for Li, in equilibrium with solid CsAuF₄ from the Materials Project, solid Au₃F₈ from the Materials Project and solid Cs₂LiAu₃F₁₂ (structure by analogy). Where the energy is below zero, the defect would form until it had moved the Fermi level.", "At a charge of 0 the defect can capture a hole from the valence-band top, which frees 2.76 eV. Its luminescence isn't settled, since its level (+1/0) turns on whether one of its orbitals moves with a band edge, which is in doubt, so these numbers are only for information. The atoms then move, by 2.5 amu^½ Å in mass-weighted distance, and give 0.38 eV to phonons, so the emission peaks at 2.39 eV. Of that relaxation, 0.25 eV is the correction for the cell's size, mostly for the ions' polarisation beyond it. The motion and its forces are only those within the cell. By the forces that set off that motion, the phonons' mean energy is 61 meV, and so the Huang–Rhys factor is 6.2. That makes the band 0.36 eV wide at half its height in the cold, and 0.39 eV at 300 K. The two states' parabolas cross 3.8 eV up, which is the classical barrier to capture without light. Any error in HSE06's gap passes into these energies.", "At a charge of +1 and −1 at least one starting structure didn't settle, or rearranged the whole cell, and is left out.", "These further numbers aren't settled. A state at a charge of −1 isn't counted, since the whole cell rearranged. If it is counted, then by r²SCAN's own states, at +1, 0 and −1, the uncounted state at a charge of −1 misses being stable by 1.04 eV. A carrier in a wide orbital is counted from its band edge there, and moves with it from r²SCAN to HSE06. The energy of so spread an electron depends on the cell. At its one k-point, the perfect crystal's lowest empty level lies 0.00 eV above the conduction-band bottom."], "on_the_method": {"known_error": "This sort of defect wasn't checked systematically, but donors' levels deeper than 0.1 eV were 0.4 eV from measured ones on average, and anion vacancies' 0.6 eV; formation energies were 0.5 eV off for Schottky and Frenkel pairs, nearly all in halides, and a like calculation of neutral oxygen vacancies was 0.8 eV off."}}, "run_times": {"this_property": ["Our DFT code, r²SCAN single point (20 atoms, 3×3×3 k-mesh): 12 s on 4 vCPUs (Intel Xeon).", "Our DFT code, HSE06 single point with band energies (20 atoms, 3×3×3 k-mesh, bands at 6 k-points): 2.6 min on 16 vCPUs (AMD EPYC).", "Our DFT code, r²SCAN single point with band energies (20 atoms, 48 k-points, bands at 4 k-points): 27 s on 4 vCPUs (Intel Xeon).", "Our DFT code, r²SCAN DFPT Γ-point phonons, permittivity and Born charges with their ground state (20 atoms, 45 k-points, further k-points of its own for the field's response): 76 s on 16 vCPUs (AMD EPYC).", "pydefect, finite-size charge corrections, 8 runs: 2 to 3 s each on 4 vCPUs, summing to 18 s.", "Its runs, timed or not, include those on the perfect crystal, and any on an element, but not those behind its hull of competing phases."]}}